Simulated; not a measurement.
{"material": "amorphous SrO on monolayer MoSe₂", "family": "amorphous insulators on monolayer channels", "design": {"channel": "MoSe2", "host": "Sr", "guest": null, "share": 0.4, "nitrogen": 0}, "what": "one periodic stack of partly crystallised SrO and monolayer MoSe₂, with two interfaces", "formula": "Mo12Sr60H8O64Se24", "method": "A stack is periodic, with one perfect trigonal prismatic sheet of 12 formula units between the two faces of a film of the insulator. The film was melted and quenched alone by the learned potential PET-MAD, with every mass set to 25 u, and four hydrogens on each face, which extra anions balance (two H₂O in an oxide). Restraints kept it within 21 Å, the anions apart, and each hydrogen on an anion near its face. That potential, with D3's dispersion, laid the sheet on the film and set the stack's height. Then r²SCAN+rVV10 relaxed its atoms for up to about eight steps at Γ, and r²SCAN at one other k-point lined up the sheet and the film's middle by the potentials at their atoms. The insulator's edges are medians over 6 cells of the glass alone, which PET-MAD quenched and r²SCAN relaxed. They are from PBE0 with 1/ε∞ of exact exchange, in one snapshot of PET-MAD's zero-point and 300 K vibrations. The sheet is cut from the 2H crystal, as r²SCAN+rVV10 relaxes that. Its edges are the free sheet's in HSE06, each moved as spin–orbit coupling moves r²SCAN's. The code is our DFT code, but for the crystal, the spin–orbit shifts and the glass's ε∞, which are VASP's.", "check_against_measurements": {"summary": "This method failed its check, against 20 barriers for holes by photoemission on MoS₂ and WS₂ of one or more layers. A change of insulator was 1.31 eV off (root mean square), where 0.5 was allowed and predicting no change gives 1.28. The values were 1.0 eV off, and the worst, one each of TiO₂ and ZnO, 2.5 eV. Three changes of channel on silica were 0.95 eV off, against 0.57. Six conduction edges by internal photoemission were from 0.4 eV too low to 1.4 eV too high. These figures are from before hydrogen was tethered to the anions in the melt. The channel's gap, which the barrier for electrons subtracts, is unchecked, as are the density, the permittivity and the bonds.", "properties": {}}, "caveats": ["The barriers rest on the dipoles of the film's faces, which the potential and the assumed amount of hydrogen set, and the standard errors leave that out. The potential feels no long-range field, and nothing keeps a film unpolarised. So a stack's barriers are for the film's middle, between faces whose own can differ by 2 eV. An insulator that is grown on a sheet may meet it quite differently, and its screening of the sheet's gap isn't included.", "A stack has a gap if r²SCAN gives it over 0.3 eV at its one k-point. The others are averaged in, and the mean is unsound if they are the majority.", "By our own rule, a cell is partly crystallised if its cations' strongest Bragg peak is over half a perfect crystal's. Glassy ones have 0.15 to 0.4 of it, and some lie between.", "The hybrid's gaps of these glasses can miss those of real films by about 2 eV either way. Silica's is 9.9 eV against a measured 8.9 (Afanas'ev and Stesmans, 2000).", "The quick quench leaves defects in some films, such as molecules of water, or silicon with under four anions."], "caution": "Some of these results are doubtful; see the notes after them.", "this_stack": {"electron_barrier_ev": 1.99, "hole_barrier_ev": 0.336, "r2scan_gap_at_one_k_point_ev": 0.277}, "mean_of_all_stacks": {"electron_barrier_ev": 2.133, "hole_barrier_ev": 0.194, "percent_with_a_gap": 53.333}, "partly_crystallised": true, "strongest_bragg_peak_of_the_cations": 0.938, "closest_pair_across_without_hydrogen": {"atoms": "Se–O", "angstrom": 1.89}, "hydrogens_on_no_anion": 0, "oxygens_with_two_or_more_hydrogens": 0, "quench_ps": 14.4, "structure_from_learned_potential": {"lattice_angstrom": [[11.46, 0.0, 0.0], [-5.73, 9.924, 0.0], [0.0, 0.0, 28.606]], "sites_fractional": [["Mo", 0.1569, 0.6633, 0.0651], ["Se", 0.8226, 0.3293, 0.0094], ["Se", 0.8231, 0.3295, 0.1228], ["Mo", 0.3227, 0.9955, 0.0646], ["Se", 0.9895, 0.662, 0.0073], ["Se", 0.9902, 0.6642, 0.1231], ["Mo", 0.1562, 0.1636, 0.0645], ["Se", 0.8246, 0.8295, 0.0064], ["Se", 0.824, 0.8317, 0.1206], ["Mo", 0.3236, 0.4969, 0.0641], ["Se", 0.9923, 0.1658, 0.0059], ["Se", 0.9898, 0.1615, 0.1228], ["Mo", 0.4899, 0.8298, 0.0633], ["Se", 0.1557, 0.4966, 0.0071], ["Se", 0.1586, 0.497, 0.1227], ["Mo", 0.4907, 0.3325, 0.0646], ["Se", 0.1579, 0.997, 0.0069], ["Se", 0.157, 0.9972, 0.1225], ["Mo", 0.6564, 0.6616, 0.0638], ["Se", 0.324, 0.3304, 0.0064], ["Se", 0.323, 0.3309, 0.1221], ["Mo", 0.8259, 0.9993, 0.0631], ["Se", 0.4903, 0.6622, 0.0056], ["Se", 0.4916, 0.6642, 0.1211], ["Mo", 0.6547, 0.1622, 0.0643], ["Se", 0.3211, 0.8284, 0.0063], ["Se", 0.325, 0.83, 0.1221], ["Mo", 0.8221, 0.498, 0.0654], ["Se", 0.4892, 0.1642, 0.0066], ["Se", 0.4885, 0.1635, 0.1214], ["Mo", 0.9918, 0.8303, 0.0645], ["Se", 0.6581, 0.4956, 0.0056], ["Se", 0.656, 0.4981, 0.1233], ["Mo", 0.9922, 0.3291, 0.0655], ["Se", 0.6567, 0.9975, 0.0053], ["Se", 0.6581, 0.9973, 0.1197], ["Sr", 0.4373, 0.8217, 0.4143], ["Sr", 0.3582, 0.1186, 0.7859], ["Sr", 0.0115, 0.9433, 0.8141], ["Sr", 0.0095, 0.61, 0.8137], ["O", 0.4057, 0.3, 0.5984], ["O", 0.5159, 0.8563, 0.4972], ["O", 0.0047, 0.9161, 0.8993], ["O", 0.5134, 0.0179, 0.2256], ["Sr", 0.6986, 0.7832, 0.4807], ["Sr", 0.1092, 0.1589, 0.7161], ["Sr", 0.3678, 0.4587, 0.7951], ["Sr", 0.2142, 0.7079, 0.6169], ["O", 0.1923, 0.8715, 0.8017], ["Sr", 0.6966, 0.6263, 0.7661], ["O", 0.1025, 0.4825, 0.2652], ["O", 0.8826, 0.3725, 0.4636], ["O", 0.1455, 0.3377, 0.5301], ["Sr", 0.3265, 0.2629, 0.5156], ["Sr", 0.5863, 0.8933, 0.5832], ["O", 0.3672, 0.1137, 0.3363], ["O", 0.9897, 0.2625, 0.3626], ["Sr", 0.8459, 0.1886, 0.6506], ["O", 0.097, 0.6476, 0.891], ["Sr", 0.8173, 0.6724, 0.381], ["O", 0.7187, 0.9688, 0.2944], ["O", 0.7752, 0.4885, 0.5647], ["Sr", 0.9928, 0.9293, 0.2671], ["O", 0.1434, 0.6724, 0.5311], ["O", 0.867, 0.7043, 0.8216], ["O", 0.9964, 0.9286, 0.359], ["Sr", 0.3256, 0.9284, 0.5164], ["O", 0.1842, 0.1978, 0.7977], ["O", 0.7755, 0.1521, 0.5646], ["Sr", 0.8403, 0.5239, 0.6525], ["O", 0.7536, 0.4962, 0.9204], ["Sr", 0.2681, 0.7307, 0.2443], ["O", 0.6302, 0.7402, 0.3945], ["Sr", 0.5302, 0.7043, 0.3135], ["O", 0.6266, 0.4167, 0.3968], ["Sr", 0.6318, 0.0776, 0.8519], ["O", 0.4239, 0.2929, 0.2369], ["O", 0.6212, 0.076, 0.3972], ["O", 0.5148, 0.5232, 0.4978], ["O", 0.5423, 0.7239, 0.7609], ["Sr", 0.55, 0.0432, 0.3123], ["O", 0.2566, 0.5619, 0.4304], ["Sr", 0.6335, 0.872, 0.2177], ["O", 0.1, 0.1747, 0.2659], ["O", 0.5636, 0.5511, 0.8454], ["Sr", 0.4705, 0.6657, 0.6832], ["O", 0.6679, 0.2636, 0.6661], ["Sr", 0.2167, 0.3736, 0.6155], ["Sr", 0.2158, 0.0412, 0.6173], ["O", 0.4045, 0.9676, 0.5995], ["O", 0.5165, 0.1907, 0.4991], ["O", 0.9281, 0.9133, 0.7317], ["Sr", 0.6293, 0.2924, 0.2205], ["O", 0.4365, 0.6689, 0.2372], ["Sr", 0.0118, 0.2788, 0.8138], ["O", 0.556, 0.3558, 0.7669], ["O", 0.8858, 0.7097, 0.4619], ["O", 0.0965, 0.7898, 0.268], ["O", 0.3653, 0.4508, 0.3297], ["Sr", 0.5232, 0.3556, 0.3181], ["O", 0.2549, 0.8904, 0.4318], ["O", 0.9356, 0.5523, 0.7298], ["Sr", 0.6181, 0.384, 0.8541], ["Sr", 0.7293, 0.9581, 0.7513], ["Sr", 0.9557, 0.4107, 0.5491], ["O", 0.0323, 0.7841, 0.6324], ["O", 0.1448, 0.0037, 0.5306], ["Sr", 0.9561, 0.0762, 0.549], ["O", 0.9833, 0.5859, 0.364], ["Sr", 0.8115, 0.9994, 0.3753], ["Sr", 0.1848, 0.1899, 0.3444], ["O", 0.2938, 0.0775, 0.7001], ["Sr", 0.8061, 0.3333, 0.3793], ["O", 0.7747, 0.8191, 0.5644], ["O", 0.29, 0.751, 0.7], ["O", 0.4471, 0.1376, 0.8701], ["Sr", 0.0695, 0.9684, 0.4465], ["O", 0.7328, 0.2854, 0.2918], ["Sr", 0.4733, 0.0018, 0.6868], ["Sr", 0.9559, 0.7445, 0.5491], ["Sr", 0.9241, 0.45, 0.9135], ["Sr", 0.6998, 0.1141, 0.4809], ["O", 0.4041, 0.6372, 0.5972], ["Sr", 0.066, 0.2961, 0.447], ["O", 0.7058, 0.5201, 0.2684], ["Sr", 0.7626, 0.6936, 0.8928], ["Sr", 0.4373, 0.1473, 0.4167], ["O", 0.2534, 0.2274, 0.4309], ["Sr", 0.4393, 0.487, 0.4151], ["Sr", 0.5855, 0.2248, 0.584], ["Sr", 0.6974, 0.4464, 0.4816], ["O", 0.1843, 0.5167, 0.7951], ["O", 0.3613, 0.781, 0.3297], ["O", 0.0383, 0.12, 0.6303], ["Sr", 0.1916, 0.8662, 0.3449], ["O", 0.9278, 0.2305, 0.7339], ["O", 0.661, 0.5966, 0.6666], ["O", 0.5641, 0.0459, 0.7713], ["Sr", 0.9269, 0.2299, 0.2784], ["O", 0.6673, 0.9365, 0.6655], ["Sr", 0.2838, 0.416, 0.2423], ["O", 0.82, 0.3259, 0.8388], ["Sr", 0.3263, 0.5963, 0.5152], ["Sr", 0.3628, 0.7707, 0.7887], ["O", 0.8282, 0.0296, 0.8357], ["O", 0.3015, 0.4149, 0.6975], ["Sr", 0.842, 0.8515, 0.6523], ["Sr", 0.1111, 0.4883, 0.7148], ["Sr", 0.4758, 0.3401, 0.6859], ["Sr", 0.5866, 0.5593, 0.583], ["Sr", 0.1777, 0.5181, 0.3473], ["O", 0.4354, 0.8607, 0.8719], ["O", 0.7749, 0.7728, 0.2331], ["Sr", 0.1008, 0.8163, 0.7183], ["Sr", 0.936, 0.5563, 0.2795], ["O", 0.0395, 0.4486, 0.6297], ["O", 0.885, 0.0388, 0.4624], ["Sr", 0.069, 0.633, 0.4472], ["Sr", 0.2215, 0.8727, 0.8895], ["Sr", 0.7419, 0.3032, 0.7513], ["H", 0.4587, 0.0057, 0.1985], ["H", 0.3427, 0.2061, 0.2386], ["H", 0.7772, 0.7257, 0.2056], ["H", 0.7127, 0.6018, 0.2552], ["H", 0.4238, 0.7835, 0.8891], ["H", 0.0237, 0.9776, 0.9247], ["H", 0.4314, 0.1573, 0.9014], ["H", 0.845, 0.9993, 0.865]]}, "structure_after_r2scan": {"lattice_angstrom": [[11.46, 0.0, 0.0], [-5.73, 9.924, 0.0], [0.0, 0.0, 28.606]], "sites_fractional": [["Mo", 0.1288, 0.6377, 0.0623], ["Se", 0.7927, 0.301, 0.0053], ["Se", 0.7934, 0.3061, 0.1186], ["Mo", 0.2941, 0.97, 0.0626], ["Se", 0.9653, 0.6426, 0.0044], ["Se", 0.9588, 0.6378, 0.1195], ["Mo", 0.1284, 0.1383, 0.062], ["Se", 0.7973, 0.807, 0.0028], ["Se", 0.7911, 0.8028, 0.1166], ["Mo", 0.2954, 0.4718, 0.0606], ["Se", 0.9658, 0.1416, 0.0025], ["Se", 0.9613, 0.1374, 0.1204], ["Mo", 0.4622, 0.8036, 0.0602], ["Se", 0.1277, 0.4722, 0.0035], ["Se", 0.1303, 0.4713, 0.1202], ["Mo", 0.4643, 0.3092, 0.0624], ["Se", 0.1313, 0.9731, 0.004], ["Se", 0.1275, 0.9712, 0.1206], ["Mo", 0.6277, 0.6305, 0.0584], ["Se", 0.2976, 0.3058, 0.0031], ["Se", 0.2957, 0.3066, 0.1197], ["Mo", 0.7974, 0.9758, 0.06], ["Se", 0.4609, 0.6358, 0.0011], ["Se", 0.4656, 0.6373, 0.1177], ["Mo", 0.6246, 0.135, 0.0612], ["Se", 0.2935, 0.8036, 0.0035], ["Se", 0.2969, 0.8029, 0.1202], ["Mo", 0.7897, 0.4741, 0.0598], ["Se", 0.4591, 0.1385, 0.004], ["Se", 0.4611, 0.1393, 0.1196], ["Mo", 0.9638, 0.8074, 0.0615], ["Se", 0.6422, 0.4743, 0.9926], ["Se", 0.629, 0.4736, 0.1198], ["Mo", 0.9643, 0.3043, 0.062], ["Se", 0.6277, 0.9715, 0.002], ["Se", 0.6284, 0.971, 0.1174], ["Sr", 0.445, 0.8277, 0.4157], ["Sr", 0.3649, 0.1286, 0.7869], ["Sr", 0.0132, 0.9418, 0.8146], ["Sr", 0.0217, 0.6157, 0.8146], ["O", 0.4128, 0.3067, 0.5999], ["O", 0.5236, 0.8625, 0.4983], ["O", 0.9882, 0.9222, 0.8991], ["O", 0.5268, 0.0265, 0.2248], ["Sr", 0.7065, 0.7892, 0.4818], ["Sr", 0.1189, 0.1671, 0.7167], ["Sr", 0.3833, 0.4748, 0.795], ["Sr", 0.2249, 0.7146, 0.6171], ["O", 0.1933, 0.8746, 0.8041], ["Sr", 0.7284, 0.6434, 0.7563], ["O", 0.1131, 0.4898, 0.2663], ["O", 0.8905, 0.3785, 0.4643], ["O", 0.1522, 0.3431, 0.5313], ["Sr", 0.3354, 0.2693, 0.5164], ["Sr", 0.5955, 0.9001, 0.584], ["O", 0.3759, 0.1211, 0.337], ["O", 0.9975, 0.2687, 0.3633], ["Sr", 0.8548, 0.195, 0.6513], ["O", 0.0983, 0.6587, 0.8957], ["Sr", 0.8263, 0.6795, 0.3826], ["O", 0.7237, 0.9726, 0.2956], ["O", 0.7831, 0.4944, 0.5655], ["Sr", 0.0071, 0.9379, 0.2686], ["O", 0.1519, 0.6784, 0.5322], ["O", 0.8458, 0.6709, 0.8284], ["O", 0.0061, 0.935, 0.3596], ["Sr", 0.3348, 0.9351, 0.5173], ["O", 0.1802, 0.1899, 0.7985], ["O", 0.783, 0.1581, 0.5659], ["Sr", 0.8529, 0.5302, 0.6517], ["O", 0.7382, 0.5119, 0.9356], ["Sr", 0.2772, 0.7353, 0.2466], ["O", 0.6385, 0.7468, 0.3955], ["Sr", 0.5361, 0.7104, 0.3156], ["O", 0.6356, 0.4237, 0.3965], ["Sr", 0.6399, 0.0892, 0.8528], ["O", 0.4282, 0.2927, 0.236], ["O", 0.6289, 0.0819, 0.3978], ["O", 0.5232, 0.5293, 0.4986], ["O", 0.5543, 0.7239, 0.7624], ["Sr", 0.5567, 0.0488, 0.3134], ["O", 0.2649, 0.5679, 0.4311], ["Sr", 0.6476, 0.8804, 0.2194], ["O", 0.1102, 0.1835, 0.267], ["O", 0.5425, 0.5496, 0.8568], ["Sr", 0.4798, 0.6733, 0.6836], ["O", 0.6754, 0.2704, 0.6682], ["Sr", 0.2251, 0.3805, 0.6161], ["Sr", 0.2259, 0.0484, 0.6176], ["O", 0.4126, 0.9743, 0.601], ["O", 0.5249, 0.1973, 0.5], ["O", 0.9222, 0.8983, 0.7349], ["Sr", 0.6339, 0.2937, 0.2202], ["O", 0.4496, 0.6773, 0.2372], ["Sr", 0.0237, 0.285, 0.8154], ["O", 0.5638, 0.3718, 0.7687], ["O", 0.8947, 0.7161, 0.4629], ["O", 0.1051, 0.7931, 0.2691], ["O", 0.3744, 0.456, 0.3297], ["Sr", 0.5333, 0.3619, 0.3176], ["O", 0.2635, 0.8968, 0.4326], ["O", 0.9412, 0.5643, 0.7317], ["Sr", 0.637, 0.4146, 0.8503], ["Sr", 0.7373, 0.9648, 0.7523], ["Sr", 0.9645, 0.4166, 0.5497], ["O", 0.0429, 0.7914, 0.6333], ["O", 0.1531, 0.0105, 0.5317], ["Sr", 0.9649, 0.0828, 0.5496], ["O", 0.9916, 0.5914, 0.3646], ["Sr", 0.8189, 0.0043, 0.3767], ["Sr", 0.1935, 0.1961, 0.346], ["O", 0.3011, 0.0848, 0.702], ["Sr", 0.8133, 0.3391, 0.3806], ["O", 0.7822, 0.8253, 0.5655], ["O", 0.3006, 0.7577, 0.7019], ["O", 0.4661, 0.1587, 0.8695], ["Sr", 0.0786, 0.975, 0.4478], ["O", 0.7382, 0.2899, 0.292], ["Sr", 0.4845, 0.0107, 0.6872], ["Sr", 0.9656, 0.7511, 0.5496], ["Sr", 0.9209, 0.4648, 0.9155], ["Sr", 0.7078, 0.12, 0.4819], ["O", 0.4108, 0.6421, 0.5986], ["Sr", 0.0739, 0.3018, 0.4482], ["O", 0.7129, 0.52, 0.2627], ["Sr", 0.7449, 0.7121, 0.8916], ["Sr", 0.4456, 0.1536, 0.4176], ["O", 0.262, 0.2337, 0.4316], ["Sr", 0.4481, 0.4924, 0.416], ["Sr", 0.5951, 0.2318, 0.5847], ["Sr", 0.7056, 0.4522, 0.4825], ["O", 0.1923, 0.5265, 0.7963], ["O", 0.3679, 0.7852, 0.3302], ["O", 0.0425, 0.1227, 0.6324], ["Sr", 0.199, 0.8713, 0.3464], ["O", 0.9351, 0.2377, 0.7362], ["O", 0.6713, 0.6032, 0.6674], ["O", 0.5723, 0.0535, 0.7726], ["Sr", 0.9348, 0.2352, 0.2806], ["O", 0.6745, 0.9424, 0.6675], ["Sr", 0.2927, 0.4204, 0.2444], ["O", 0.8309, 0.3434, 0.8428], ["Sr", 0.335, 0.6022, 0.516], ["Sr", 0.3759, 0.7792, 0.7887], ["O", 0.8338, 0.0359, 0.8379], ["O", 0.3052, 0.4194, 0.6991], ["Sr", 0.8532, 0.8608, 0.6515], ["Sr", 0.1198, 0.4949, 0.7157], ["Sr", 0.4837, 0.347, 0.6861], ["Sr", 0.5957, 0.5657, 0.5836], ["Sr", 0.184, 0.5233, 0.3489], ["O", 0.4419, 0.8699, 0.873], ["O", 0.796, 0.7885, 0.2305], ["Sr", 0.1154, 0.8246, 0.7174], ["Sr", 0.9428, 0.56, 0.2806], ["O", 0.0448, 0.4552, 0.6315], ["O", 0.8931, 0.045, 0.4632], ["Sr", 0.0772, 0.6386, 0.4484], ["Sr", 0.2332, 0.8847, 0.8897], ["Sr", 0.7507, 0.3113, 0.7517], ["H", 0.4635, 0.0124, 0.2002], ["H", 0.346, 0.2073, 0.2399], ["H", 0.806, 0.7402, 0.2048], ["H", 0.7176, 0.6017, 0.2507], ["H", 0.4315, 0.791, 0.8889], ["H", 0.0176, 0.9907, 0.9229], ["H", 0.442, 0.1804, 0.8992], ["H", 0.8662, 0.0186, 0.8668]]}, "definitions": "The barrier for holes is the channel's valence edge less the insulator's, and that for electrons is the insulator's conduction edge less the channel's. By our own rule, the glass's valence edge passes over one filled level for every 20 anions, which in oxides usually puts it 0.2 to 0.7 eV under the highest, and with nitrogen can put it further. Its conduction edge passes over up to as many empty levels that are spread over fewer than ten atoms.", "notes_on_the_results": {"caveats": ["Half or more of this design's stacks partly crystallised, so its mean barriers aren't those of a wholly amorphous insulator."]}, "run_times": ["r²SCAN and HSE06 on the channel in our DFT code, 2 runs (3 to 12 atoms): 10 to 58 s each on 16 vCPUs (AMD EPYC).", "melt, quench and vibrations of the glass with PET-MAD, 6 runs (100 atoms): 852 to 1,405 s each on 4 vCPUs (AMD EPYC, Intel Xeon).", "r²SCAN relaxation of the glass in our DFT code, 6 runs (100 atoms): 129 to 1,080 s each on 16 vCPUs (AMD EPYC, Intel Xeon).", "levels of the glass in our DFT code, once with HSE06 and twice with dielectric-dependent PBE0, 6 runs (100 atoms): 289 to 394 s each on 16 vCPUs (AMD EPYC, Intel Xeon).", "melt and quench of the film with PET-MAD, 16 runs (132 atoms): 1,066 to 2,037 s each on 4 vCPUs (AMD EPYC, Intel Xeon).", "relaxation of the sheet on the film with PET-MAD and D3, 16 runs (168 atoms): 141 to 569 s each on 4 vCPUs (AMD EPYC, Intel Xeon).", "r²SCAN+rVV10 relaxation of the stack in our DFT code, 15 runs (168 atoms): 93 to 195 s each on 16 vCPUs (AMD EPYC, Intel Xeon).", "r²SCAN+rVV10 relaxation of the stack in our DFT code, with no result as it stopped with an error, 2 runs: 279 to 289 s each on 16 vCPUs (AMD EPYC, Intel Xeon)."]}